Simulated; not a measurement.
{"formula": "LiPd2Pb", "space_group": "Fm-3m", "property": "plasma frequency and Fermi velocity", "method": {"name": "r²SCAN", "program": "The DFT code and BoltzTraP2 26.3.1", "known_error": "In our tests on 28 metals, its plasma frequencies missed the measured ones by 13% in the median and were mostly too high, most of all in the magnets Fe and FeSn, at 1.7 and 2.6 times the measured."}, "notes": ["BoltzTraP2 interpolated the bands from 120 irreducible k-points. The sums over the Fermi surface are at 300 K, without spin–orbit coupling. The plasma frequency is Drude's, unscreened. All electrons are taken to have one mean free path λ, which isn't calculated. Correlations that make electrons heavier are left out.", "The remaining notes are on the crystal's structure and ground state.", "A real form can lie above another if it is made at high pressure or temperature. DFT can also misrank two forms, as r²SCAN puts rutile above anatase, and hcp Co above bcc."], "caution": "The crystal's structure or ground state is in some doubt; see the notes after the results.", "values": {"plasma_frequency_eV": 6.91, "rms_fermi_velocity_1e5_m_per_s": 8.78, "resistivity_times_mean_free_path_1e-16_ohm_m2": 9.11}, "structure": {"cell": {"a": 6.432}, "sites": [["Li", "4a", 0, 0, 0], ["Pd", "8c", 0.25, 0.25, 0.25], ["Pb", "4b", 0.5, 0.5, 0.5]], "relaxed_in": "r²SCAN", "starting_structure": "a measured one from the Crystallography Open Database"}, "ground_state": {"method": "r²SCAN", "program": "dft", "energy_above_hull_meV_per_atom": 7, "magnetic_order": "none"}, "notes_on_the_results": {"notes": ["The remaining notes are on the crystal's structure and ground state.", "The crystal lies 7 meV per atom above another structure of this formula, one from OQMD in space group I4/mmm."]}, "run_times": {"this_property": ["r²SCAN single point with band energies, 3 runs (4 atoms, 9×9×9 k-mesh): from 5 s (bands at 47 k-points) to 9 s (bands at 320 k-points) on 4 vCPUs (AMD EPYC), summing to 20 s.", "BoltzTraP2, band interpolation and Boltzmann transport, 2 runs (4 atoms, 3 bands): 8 s (120 irreducible k-points) and 9 s (47 irreducible k-points) on 4 vCPUs (AMD EPYC).", "Together these used 2.5 vCPU-minutes."]}}